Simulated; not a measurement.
{"formula": "MgNb4O10", "space_group": "P1", "property": "large polarons", "method": {"name": "r²SCAN, by Fröhlich's model and Feynman's solution of it, from the band masses, the Born charges and the vibrations at Γ", "program": "dft", "known_error": "In our tests on six simple semiconductors and halides, the electrons' coupling lay within 20% of the value that follows from measurements in five (listed by Devreese, arXiv:cond-mat/0004497) and was half of it in CuCl (whose measured phonon we took from memory), and holes, edges of d or f bands and compounds of Pb, Bi or Po weren't tested."}, "notes": ["Masses are in electron masses, at the polar phonons' energy from each band edge, and α is the Fröhlich coupling. The model leaves out short-range forces, which can trap a carrier whatever its α.", "Here k is in the reciprocal vectors of the cell that is given."], "caution": "Some of these results are doubtful; see the notes after them.", "values": {"electron_frohlich_coupling": 1.41, "electron_polaron_binding_meV": 108, "electron_polaron_mass_m_e": 1.7, "hole_frohlich_coupling": 1.93, "hole_polaron_binding_meV": 146, "hole_polaron_mass_m_e": 3.8, "mean_longitudinal_polar_phonon_meV": 73}, "structure": {"cell": {"a": 5.039, "b": 5.611, "c": 6.912, "alpha": 76.69, "beta": 69.39, "gamma": 89.98}, "sites": [["Mg", "1a", 0, 0, 0], ["Nb", "1a", 0.1622, 0.4451, 0.622], ["Nb", "1a", 0.3569, 0.8457, 0.2815], ["Nb", "1a", 0.6344, 0.9206, 0.6842], ["Nb", "1a", 0.8945, 0.3805, 0.2152], ["O", "1a", 0.0092, 0.7988, 0.5482], ["O", "1a", 0.1009, 0.6856, 0.152], ["O", "1a", 0.1836, 0.1492, 0.1722], ["O", "1a", 0.3173, 0.1258, 0.7225], ["O", "1a", 0.4191, 0.6434, 0.7139], ["O", "1a", 0.5061, 0.4953, 0.3418], ["O", "1a", 0.6364, 0.0183, 0.3372], ["O", "1a", 0.6566, 0.893, 0.9549], ["O", "1a", 0.8968, 0.2857, 0.5336], ["O", "1a", 0.8963, 0.3755, 0.9439]], "relaxed_in": "r²SCAN", "starting_structure": "a calculated one from the Materials Project"}, "ground_state": {"method": "r²SCAN", "program": "dft", "energy_above_hull_meV_per_atom": 73, "magnetic_order": "none"}, "notes_on_the_results": {"notes": ["ε∞ is 8.60 and ε₀ is 28.5, and 1/ε∞ − 1/ε₀, as a mean over directions, is 0.0831. The longitudinal polar modes that screen most lie between 40 and 102 meV.", "Electrons, at a point near k = (0.17, 0.13, −0.33): the conductivity mass is 1.2, and α uses ⟨√m⟩² = 1.4. Summed over the polar modes, α is 1.41, and with a mean phonon of 75 meV the length √(ħ/2mω) is 6.1 Å. The polaron is bound by 108 meV, and its mass is 1.7. With the band's anisotropy, the coupling adds to the polaron's mass, to first order, as α = 1.70 would in a round band. By direction and band, the masses run from about 0.72 to 11 or more, so one mass stands for them only roughly.", "Holes, at a point near k = (0.38, 0.13, 0.53): the conductivity mass is 2.5, and α uses ⟨√m⟩² = 2.7. Summed over the polar modes, α is 1.93, and with a mean phonon of 74 meV the length √(ħ/2mω) is 4.4 Å. The polaron is bound by 146 meV, and its mass is 3.8. With the band's anisotropy, the coupling adds to the polaron's mass, to first order, as α = 2.15 would in a round band. By direction and band, the masses run from about 1.3 to 6.5 or more, so one mass stands for them only roughly. So heavy a carrier, with so short a length, may really be a small polaron, which this model doesn't describe. Another valley at the zone-boundary point k = (0, 0.5, 0), 0.13 eV further from the gap, is left out.", "Each band within 0.12 eV of an edge is calculated out to 0.4 Å⁻¹ from it, and interpolated smoothly between the calculated directions. The conductivity mass is from the carriers' mean squared speed in those bands, by Boltzmann's weights. Their kT is set to two fifths of the phonons' energy, so that a parabolic band's current would be carried at that energy.", "For the coupling and the range of masses, a band is taken as a parabola in each direction, which understates α and the polaron's mass where it flattens further out. Where it doesn't reach the phonons' energy, the parabola is fitted where it comes nearest to that, and is rough. In the coupling, a split-off band counts by its Boltzmann factor at 300 K, or is left out if it's over 0.04 eV away and flat in some direction. A polaron's mass is the conductivity mass times the factor that Feynman's whole solution gives for the ellipsoid that best fits its band.", "With so narrow a calculated gap, ε∞ and a light band's mass can be far off, and the polarons' values with them.", "The remaining notes are on the crystal's structure and ground state.", "Learned potentials relaxed some other structures of this formula and put them higher, and DFT didn't calculate them, so one may still be lower.", "At its size, the gap in r²SCAN is typically 20 to 40% too narrow, by our tests, and can be under half the real one."]}, "run_times": {"this_property": ["r²SCAN DFPT Γ-point phonons, permittivity and Born charges with their ground state (15 atoms, 240 k-points, further k-points of its own for the field's response): 3.5 min on 16 vCPUs (AMD EPYC).", "r²SCAN single point with band energies, 7 runs (15 atoms, 128 k-points): from 8 s (bands at 1 k-point) to 78 s (bands at 393 k-points) on 16 vCPUs (AMD EPYC), summing to 3.0 min.", "r²SCAN single point with band energies, 5 runs (15 atoms, 128 k-points): from 31 s to 2.6 min (both of those: bands at 15 k-points) on 4 vCPUs (Intel Xeon), summing to 7.4 min.", "Together these used 2.2 vCPU-hours."]}}